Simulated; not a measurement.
{"formula": "Mg4Pd5Al", "space_group": "P4/mmm", "property": "plasma frequency and Fermi velocity", "method": {"name": "r²SCAN", "program": "The DFT code and BoltzTraP2 26.3.1", "known_error": "In our tests on 28 metals, its plasma frequencies missed the measured ones by 13% in the median and were mostly too high, most of all in the magnets Fe and FeSn, at 1.7 and 2.6 times the measured."}, "notes": ["BoltzTraP2 interpolated the bands from 2189 irreducible k-points. The sums over the Fermi surface are at 300 K, without spin–orbit coupling. The plasma frequency is Drude's, unscreened. All electrons are taken to have one mean free path λ, which isn't calculated. Correlations that make electrons heavier are left out."], "values": {"plasma_frequency_eV": 6.26, "rms_fermi_velocity_1e5_m_per_s": 8.65, "resistivity_times_mean_free_path_1e-16_ohm_m2": 12.0, "lowest_plasma_frequency_eV": 6.05, "highest_plasma_frequency_eV": 6.66, "resistivity_times_mean_free_path_along_best_axis_1e-16_ohm_m2": 11.9, "resistivity_times_mean_free_path_along_worst_axis_1e-16_ohm_m2": 12.1}, "structure": {"cell": {"a": 3.042, "c": 16.66}, "sites": [["Mg", "2g", 0, 0, 0.102], ["Mg", "2g", 0, 0, 0.3049], ["Pd", "1c", 0.5, 0.5, 0], ["Pd", "2h", 0.5, 0.5, 0.2039], ["Pd", "2h", 0.5, 0.5, 0.4115], ["Al", "1b", 0, 0, 0.5]], "relaxed_in": "r²SCAN", "starting_structure": "a calculated one from the Alexandria database"}, "ground_state": {"method": "r²SCAN", "program": "dft", "energy_above_hull_meV_per_atom": 2, "magnetic_order": "none"}, "notes_on_the_results": {"notes": ["The plasma frequency is 6.05 eV in the ab plane and 6.66 along c, with a root mean square of 6.26. On their own k-mesh, these sums have 0.31 states per eV and atom at the Fermi level.", "The resistivity times λ is 11.9 × 10⁻¹⁶ Ω m² in the ab plane and 12.1 along c, with a harmonic mean of 12.0."]}, "run_times": {"this_property": ["r²SCAN single point with band energies (10 atoms, 324 k-points, bands at 63 k-points): 17 s on 4 vCPUs (AMD EPYC).", "r²SCAN single point with band energies, 9 runs (10 atoms, 324 k-points): from 9 s (bands at 144 k-points) to 19 s (bands at 1,094 k-points) on 16 vCPUs (AMD EPYC), summing to 2.3 min.", "BoltzTraP2, band interpolation and Boltzmann transport, 5 runs (10 atoms, 9 bands): from 15 s (63 irreducible k-points) to 54 s (2,189 irreducible k-points) on 4 vCPUs (AMD EPYC), summing to 2.1 min.", "Together these used 47 vCPU-minutes."]}}